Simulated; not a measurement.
{"formula": "NiP2TeO9", "space_group": "Pnma", "property": "band gap", "method": {"name": "HSE06, without phonons or spin–orbit coupling, but for the values that name the coupling", "program": "dft", "known_error": "In our tests on 44 magnetic insulators of 3d metals, HSE06 missed the measured gap, mostly an edge of absorption, by 0.7 eV on average, and was usually too wide."}, "notes": ["Excitations within a partly filled d shell can absorb light far below this gap.", "That is with the moments along c, and is only an estimate, since a magnet's band edges may be other states in the two methods.", "Coordinates of k are in the reciprocal axes of the conventional cell.", "The remaining notes are on the crystal's structure and ground state.", "r²SCAN+U can choose the wrong magnetic order, or give one to a crystal that really has none."], "values": {"band_gap_eV": 3.21, "gap_type": "indirect, but nearly direct", "valence_top_at": "zone-boundary point k = (0.5, 0, 0.5)", "conduction_bottom_at": "Γ", "least_direct_gap_eV": 3.23, "least_direct_gap_at": "Γ", "band_gap_with_spin_orbit_eV": 3.2, "sizes_of_the_largest_moments_within_atomic_spheres_μB": {"Ni": 1.73}}, "structure": {"cell": {"a": 13.841, "b": 6.32, "c": 7.873}, "sites": [["Ni", "4a", 0, 0, 0], ["P", "4c", 0.0544, 0.25, 0.3419], ["P", "4c", 0.1925, 0.25, 0.9244], ["Te", "4c", 0.3797, 0.25, 0.8438], ["O", "4c", 0, 0.25, 0.1774], ["O", "4c", 0.2519, 0.25, 0.7446], ["O", "4c", 0.2931, 0.25, 0.0352], ["O", "4c", 0.4608, 0.25, 0.6615], ["O", "4c", 0.4894, 0.25, -0.0008], ["O", "8d", 0.1239, 0.0593, 0.3591], ["O", "8d", 0.1389, 0.048, 0.9497]], "relaxed_in": "r²SCAN+U (U = 2.4 eV on Ni)", "starting_structure": "a calculated one from the Materials Project"}, "ground_state": {"method": "r²SCAN+U", "program": "dft", "energy_above_hull_meV_per_atom": 67, "band_gap_eV": 2.17, "band_gap_with_spin_orbit_eV": 2.17, "magnetic_order": "antiferromagnetic"}, "notes_on_the_results": {"notes": ["The gap with spin–orbit coupling is HSE06's, less the 0.01 eV that the coupling takes from the gap in r²SCAN+U on this structure."]}, "run_times": {"this_property": ["HSE06 single point with band energies (52 atoms, 18 k-points, bands at 6 k-points, spin-polarised): 2.8 min on 32 vCPUs (Intel Xeon)."]}}